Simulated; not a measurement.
{"material": "amorphous Si₀.₈Hf₀.₂O₂ on Ge₇Sn", "family": "amorphous insulators on silicon, germanium and other cubic channels", "design": {"channel": "Ge7Sn", "host": "Si", "guest": "Hf", "share": 0.2, "nitrogen": 0}, "what": "one cell of amorphous Si₀.₈Hf₀.₂O₂", "formula": "Hf7O70Si28", "method": "Quenched from the melt with the learned potential PET-MAD, which also gave the vibrations, and relaxed with its cell in r²SCAN (our DFT code). The gap with vibrations is from one snapshot, so its difference from the gap at rest is noisy. A gap is at Γ. It passes over one filled level for every 20 anions, and up to as many empty ones that are spread over fewer than ten atoms. The optical permittivity is from r²SCAN in VASP.", "check_against_measurements": {"summary": "This method failed its check, against internal photoemission from one group on 12 channels and photoemission from seven groups on silicon. Between channels, a change in the insulator's conduction edge over the channel's valence edge was 0.68 eV off (root mean square), where 0.5 was allowed and predicting no change gives 0.70. A change of insulator was 0.69 eV off for electrons, against 0.64, and 0.87 for holes, against 0.92. Without silica, both were about twice as far off as predicting no change. Against internal photoemission, the conduction edges of insulators other than silica lay 0.5 eV too low on silicon, on average, and 0.5 eV too high on germanium. Barriers for holes were 0.7 eV too high on average, and Al₂O₃'s and HfO₂'s on silicon 0.9 to 2.3 eV too high. Nine of the alloy channels weren't compared, SiGe among them. The channel's gap, which the barrier for electrons subtracts, is unchecked, as are the density, the permittivity and the bonds.", "properties": {}}, "caveats": ["By our own rule, a cell is partly crystallised if its cations' strongest Bragg peak is over half a perfect crystal's. Glassy ones have 0.15 to 0.4 of it, and some lie between.", "The hybrid's gaps of these glasses can miss those of real films by about 2 eV either way. Silica's is 9.9 eV against a measured 8.9 (Afanas'ev and Stesmans, 2000)."], "quench_ps": 13.8, "partly_crystallised": false, "density_g_cm3": 3.266, "optical_permittivity_zz": 2.364, "gap_ev": {"r2scan": 5.84, "hse06": 6.98, "dielectric_dependent_pbe0": 8.987, "dielectric_dependent_pbe0_with_vibrations": 9.747}, "cations": {"Hf": {"anions_around": 5.0, "median_bond_angstrom": 1.994}, "Si": {"anions_around": 4.0, "median_bond_angstrom": 1.621}}, "largest_force_left_ev_angstrom": 0.02, "structure_from_learned_potential": {"lattice_angstrom": [[11.746, 0.0, 0.0], [0.0, 11.746, 0.0], [0.0, 0.0, 11.746]], "sites_fractional": [["O", 0.1219, 0.3254, 0.7664], ["O", 0.057, 0.1758, 0.3799], ["O", 0.0345, 0.3042, 0.9896], ["O", 0.3382, 0.8191, 0.79], ["O", 0.9312, 0.2869, 0.52], ["O", 0.6146, 0.4694, 0.4669], ["Si", 0.4888, 0.418, 0.4934], ["Si", 0.9121, 0.4148, 0.4665], ["Si", 0.7331, 0.6586, 0.2742], ["Si", 0.4591, 0.0097, 0.993], ["Si", 0.0826, 0.7096, 0.9425], ["Hf", 0.0636, 0.6645, 0.4737], ["Si", 0.7188, 0.0808, 0.3354], ["O", 0.183, 0.0261, 0.4831], ["O", 0.1875, 0.2292, 0.5617], ["O", 0.9004, 0.9709, 0.8785], ["Si", 0.3535, 0.2294, 0.8771], ["O", 0.8376, 0.1537, 0.7343], ["O", 0.4473, 0.0005, 0.6932], ["Si", 0.4591, 0.8892, 0.7723], ["O", 0.8233, 0.7475, 0.216], ["O", 0.3253, 0.2299, 0.7358], ["Si", 0.9431, 0.1651, 0.4562], ["Hf", 0.2947, 0.674, 0.0686], ["O", 0.0185, 0.4996, 0.4478], ["O", 0.6749, 0.6299, 0.6181], ["O", 0.3461, 0.6067, 0.7161], ["O", 0.7645, 0.6325, 0.4077], ["O", 0.7555, 0.5392, 0.2056], ["O", 0.0365, 0.9769, 0.061], ["Si", 0.8998, 0.2816, 0.0142], ["Si", 0.9131, 0.0099, 0.0092], ["O", 0.8352, 0.1324, 0.3803], ["Si", 0.6494, 0.7662, 0.6411], ["O", 0.8209, 0.9324, 0.0799], ["O", 0.2282, 0.9392, 0.2464], ["O", 0.2141, 0.6343, 0.5335], ["O", 0.4435, 0.353, 0.3787], ["Si", 0.7178, 0.2187, 0.737], ["O", 0.4565, 0.1884, 0.2306], ["O", 0.0604, 0.8389, 0.4657], ["O", 0.7358, 0.3559, 0.7198], ["O", 0.4352, 0.1422, 0.4616], ["Si", 0.112, 0.2558, 0.8877], ["O", 0.1987, 0.5536, 0.1321], ["O", 0.6124, 0.8195, 0.5214], ["O", 0.9734, 0.667, 0.611], ["Hf", 0.9671, 0.0483, 0.7501], ["O", 0.8194, 0.5519, 0.8116], ["O", 0.9825, 0.4994, 0.2072], ["Hf", 0.4753, 0.1572, 0.6202], ["O", 0.9923, 0.7544, 0.8537], ["O", 0.6161, 0.7303, 0.2782], ["Si", 0.3232, 0.686, 0.8237], ["O", 0.6777, 0.1628, 0.2339], ["O", 0.823, 0.4781, 0.5506], ["O", 0.8438, 0.3444, 0.9068], ["O", 0.5461, 0.791, 0.7274], ["O", 0.0748, 0.1313, 0.8449], ["O", 0.6439, 0.2122, 0.8587], ["Si", 0.3044, 0.5525, 0.5966], ["O", 0.0749, 0.7025, 0.247], ["O", 0.8798, 0.1452, 0.0231], ["O", 0.3928, 0.1065, 0.9199], ["O", 0.4122, 0.5317, 0.5152], ["O", 0.4805, 0.3298, 0.5972], ["Si", 0.4047, 0.2227, 0.354], ["Si", 0.2191, 0.3062, 0.6702], ["Si", 0.7148, 0.5518, 0.5107], ["Si", 0.7635, 0.4297, 0.8339], ["O", 0.4511, 0.3226, 0.8965], ["O", 0.4463, 0.9285, 0.3034], ["Hf", 0.0904, 0.8745, 0.1854], ["Si", 0.857, 0.4437, 0.219], ["O", 0.5062, 0.922, 0.8995], ["Si", 0.0672, 0.5933, 0.1586], ["O", 0.9682, 0.0568, 0.5434], ["Si", 0.8344, 0.8839, 0.207], ["O", 0.0723, 0.9345, 0.6727], ["O", 0.6279, 0.0382, 0.4248], ["O", 0.2504, 0.4298, 0.6261], ["Hf", 0.5886, 0.8762, 0.3696], ["O", 0.1606, 0.7851, 0.0369], ["O", 0.2674, 0.2059, 0.3475], ["Si", 0.3539, 0.8974, 0.2094], ["O", 0.7326, 0.9463, 0.28], ["O", 0.3752, 0.9457, 0.081], ["O", 0.638, 0.1622, 0.6417], ["O", 0.3533, 0.7589, 0.1944], ["O", 0.9516, 0.9201, 0.2659], ["O", 0.0163, 0.6271, 0.0317], ["Si", 0.076, 0.9542, 0.5372], ["O", 0.5578, 0.0661, 0.0704], ["O", 0.1938, 0.6553, 0.8765], ["O", 0.2387, 0.2622, 0.9415], ["Si", 0.5843, 0.3137, 0.9336], ["Si", 0.5689, 0.1774, 0.1514], ["Hf", 0.8818, 0.6918, 0.7434], ["O", 0.5887, 0.2853, 0.0687], ["O", 0.6446, 0.4349, 0.9072], ["O", 0.7688, 0.8073, 0.6981], ["O", 0.3975, 0.6567, 0.9372], ["O", 0.8493, 0.3899, 0.3449], ["O", 0.8506, 0.3423, 0.1271], ["Si", 0.1797, 0.1585, 0.4413]]}, "structure_after_r2scan": {"lattice_angstrom": [[12.157, 0.065, 0.087], [0.065, 11.425, 0.063], [0.087, 0.063, 11.554]], "sites_fractional": [["O", 0.137, 0.3499, 0.7641], ["O", 0.0542, 0.1821, 0.3763], ["O", 0.0349, 0.3229, 0.9815], ["O", 0.3455, 0.8128, 0.7943], ["O", 0.9258, 0.2834, 0.525], ["O", 0.6169, 0.4618, 0.4586], ["Si", 0.4924, 0.4215, 0.4923], ["Si", 0.9061, 0.4144, 0.4696], ["Si", 0.7348, 0.663, 0.2718], ["Si", 0.458, 0.0113, 0.001], ["Si", 0.0864, 0.7092, 0.9504], ["Hf", 0.0676, 0.6588, 0.4673], ["Si", 0.7178, 0.0909, 0.3328], ["O", 0.1764, 0.0249, 0.4777], ["O", 0.1739, 0.2252, 0.5666], ["O", 0.9194, 0.9682, 0.8773], ["Si", 0.3526, 0.2353, 0.8761], ["O", 0.8301, 0.1437, 0.7364], ["O", 0.4493, 0.9996, 0.6999], ["Si", 0.4622, 0.8844, 0.7794], ["O", 0.8293, 0.7508, 0.2213], ["O", 0.325, 0.2303, 0.7327], ["Si", 0.9406, 0.1651, 0.4505], ["Hf", 0.2906, 0.6588, 0.0715], ["O", 0.0127, 0.4945, 0.4497], ["O", 0.6572, 0.6215, 0.6159], ["O", 0.3317, 0.599, 0.713], ["O", 0.7577, 0.6342, 0.4077], ["O", 0.7589, 0.5415, 0.2014], ["O", 0.0428, 0.9707, 0.0668], ["Si", 0.9066, 0.2877, 0.0084], ["Si", 0.9269, 0.0083, 0.01], ["O", 0.8334, 0.1369, 0.3768], ["Si", 0.6491, 0.7617, 0.6418], ["O", 0.8309, 0.9369, 0.0803], ["O", 0.2279, 0.9301, 0.2554], ["O", 0.2177, 0.6323, 0.5182], ["O", 0.4383, 0.3567, 0.3813], ["Si", 0.714, 0.2118, 0.7351], ["O", 0.4553, 0.1877, 0.2357], ["O", 0.0615, 0.8373, 0.4546], ["O", 0.7343, 0.3519, 0.7151], ["O", 0.4247, 0.1404, 0.4679], ["Si", 0.1164, 0.2717, 0.8827], ["O", 0.1935, 0.5415, 0.1434], ["O", 0.6151, 0.8245, 0.5218], ["O", 0.981, 0.6678, 0.6108], ["Hf", 0.9702, 0.0559, 0.745], ["O", 0.8197, 0.5532, 0.8045], ["O", 0.98, 0.4918, 0.2131], ["Hf", 0.48, 0.1566, 0.6223], ["O", 0.0002, 0.7508, 0.8576], ["O", 0.6223, 0.7386, 0.2704], ["Si", 0.3229, 0.6767, 0.8259], ["O", 0.6752, 0.1752, 0.2298], ["O", 0.8181, 0.4807, 0.5527], ["O", 0.8423, 0.3432, 0.9012], ["O", 0.5518, 0.7888, 0.7339], ["O", 0.0733, 0.15, 0.8314], ["O", 0.6369, 0.2107, 0.8569], ["Si", 0.3084, 0.5535, 0.584], ["O", 0.0721, 0.6925, 0.2626], ["O", 0.899, 0.1475, 0.0198], ["O", 0.3952, 0.1124, 0.9262], ["O", 0.4232, 0.5434, 0.5131], ["O", 0.4874, 0.3326, 0.6004], ["Si", 0.3982, 0.2241, 0.3581], ["Si", 0.2233, 0.3081, 0.6639], ["Si", 0.7087, 0.5478, 0.5091], ["Si", 0.7618, 0.4294, 0.8281], ["O", 0.4491, 0.3299, 0.8879], ["O", 0.4408, 0.9164, 0.313], ["Hf", 0.0903, 0.8712, 0.2009], ["Si", 0.8559, 0.4428, 0.2194], ["O", 0.5023, 0.9174, 0.9092], ["Si", 0.0669, 0.5844, 0.1677], ["O", 0.966, 0.0524, 0.5371], ["Si", 0.8388, 0.8907, 0.2115], ["O", 0.0688, 0.9311, 0.6703], ["O", 0.6223, 0.0509, 0.4186], ["O", 0.2646, 0.4211, 0.5967], ["Hf", 0.5883, 0.8824, 0.3683], ["O", 0.1607, 0.7793, 0.0511], ["O", 0.2645, 0.2122, 0.3502], ["Si", 0.3511, 0.89, 0.2171], ["O", 0.735, 0.9532, 0.2804], ["O", 0.3736, 0.952, 0.0918], ["O", 0.6385, 0.1542, 0.6388], ["O", 0.3513, 0.7493, 0.1926], ["O", 0.9504, 0.9273, 0.2722], ["O", 0.02, 0.6242, 0.04], ["Si", 0.0734, 0.9513, 0.5325], ["O", 0.5567, 0.065, 0.0757], ["O", 0.1979, 0.6546, 0.887], ["O", 0.2381, 0.2667, 0.9399], ["Si", 0.578, 0.3185, 0.9278], ["Si", 0.5645, 0.182, 0.1535], ["Hf", 0.8908, 0.695, 0.7443], ["O", 0.5742, 0.2926, 0.0662], ["O", 0.645, 0.4381, 0.9014], ["O", 0.7689, 0.7969, 0.6918], ["O", 0.3929, 0.6357, 0.938], ["O", 0.8445, 0.3882, 0.3479], ["O", 0.8524, 0.3423, 0.124], ["Si", 0.1729, 0.1622, 0.4395]]}, "run_times": ["r²SCAN and HSE06 on the channel's crystal in our DFT code (8 atoms): 55 s on 16 vCPUs (Intel Xeon).", "melt, quench and vibrations of the glass with PET-MAD, 6 runs (105 atoms): 878 to 936 s each on 4 vCPUs (Intel Xeon).", "r²SCAN relaxation of the glass in our DFT code, 6 runs (105 atoms): 92 to 231 s each on 16 vCPUs (AMD EPYC, Intel Xeon).", "levels of the glass in our DFT code, once with HSE06 and twice with dielectric-dependent PBE0, 6 runs (105 atoms): 227 to 608 s each on 16 vCPUs (AMD EPYC, Intel Xeon).", "melt and quench of the insulator on the channel with PET-MAD, 10 runs (254 atoms): 871 to 1,329 s each on 16 vCPUs (AMD EPYC, Intel Xeon).", "r²SCAN relaxation of the stack in our DFT code, 10 runs (254 atoms): 253 to 1,025 s each on 16 vCPUs (AMD EPYC, Intel Xeon)."]}